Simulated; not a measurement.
{"formula": "MgCd3O4", "space_group": "P-43m", "property": "point defect", "of": {"defect": "O vacancy"}, "method": {"name": "r²SCAN supercell at one k-point, searched from several starting structures in PBEsol, relaxed in VASP, given its energies by single points in our DFT code, corrected for its size, and set against HSE06's band edges", "program": "VASP 6.6.1 for the supercells' structures, with our DFT code for their energies, our DFT code for the band edges and the permittivity, and pydefect 0.10.1 for the correction", "known_error": "Seven anion vacancies' levels were 0.6 eV from measured ones on average; formation energies were 0.5 eV off for Schottky and Frenkel pairs, nearly all in halides, and a like calculation of neutral oxygen vacancies was 0.8 eV off. All those tests but the oxygen vacancies' had VASP's energies for the supercells, and not our DFT code's. The cells weren't relaxed again in our DFT code, which would usually change the energies only slightly. A capture's relaxation and emission peak are more sensitive to that."}, "notes": ["Charges from +2 to 0 were calculated, in a supercell of 64 atoms whose images lie 9.9 Å apart. There, at one mean-value k-point, away from Γ, VASP relaxed seven defect structures with PBEsol, and then, with r²SCAN, the best at each charge that the defect held. A relaxation stops, often at its first step in the second functional, once it is predicted to gain under 4 meV more in the first or 8 meV in the second, and that gain is counted. One that runs out of steps may have up to 50 meV left. The size correction (after Kumagai and Oba) uses a static permittivity of 9.4.", "The remaining notes are on the crystal's structure and ground state.", "The gap of an oxide of Zn, Cd, In or tetravalent Sn in r²SCAN is often half the real one."], "caution": "Some of these results are doubtful; see the notes after them.", "values": {"host_band_gap_eV": 1.83, "stable_charges": [2, 0], "further_charges_may_be_stable": true, "transition_levels": [{"charges": "+2/0", "above_valence_band_eV": 1.37, "below_conduction_band_eV": 0.46}], "formation_energy_with_fermi_level_at_valence_band_top_eV": {"+2": -2.24, "+1": -0.79, "0": 0.5}, "formation_energy_with_fermi_level_in_mid_gap_eV": -0.42, "growth_for_these_energies": {"favours_the_defect": "most", "chemical_potentials_from_elements_at_0_K_eV": {"O": -2.51}, "in_equilibrium_with": ["the phases into which the crystal would decompose, in its place", "elemental Cd", "solid CdO from the Materials Project"]}, "opposite_growth": {"chemical_potentials_from_elements_at_0_K_eV": {"O": -1.1}, "in_equilibrium_with": ["the phases into which the crystal would decompose, in its place", "O₂ gas at 1000 K and 1 bar"], "adds_to_formation_energy_eV": 1.41}}, "structure": {"cell": {"a": 4.938}, "sites": [["Mg", "1a", 0, 0, 0], ["Cd", "3c", 0, 0.5, 0.5], ["O", "4e", 0.2315, 0.2315, 0.2315]], "relaxed_in": "r²SCAN", "starting_structure": "a calculated one from the Alexandria database"}, "ground_state": {"method": "r²SCAN", "program": "our DFT code", "energy_above_hull_meV_per_atom": 110, "magnetic_order": "none"}, "notes_on_the_results": {"notes": ["Aligned by the mean electrostatic potential, HSE06's valence-band top lies 0.70 eV below r²SCAN's, and its conduction-band bottom 0.27 eV above r²SCAN's, whose gap is 0.85 eV with the supercell's settings. Unless it is said below, a deep level stays put while those edges move, so its depth changes by that edge's shift.", "The formation energies and levels are from single points in our DFT code with r²SCAN, at the same k-point, on the structures that VASP relaxed: the perfect cell's and the defect's at charges of +2, +1 and 0. The elements' energies are our DFT code's too, as the chemical potentials are. The structures, the spins, the orbitals that decide which states count and the relaxation that follows a capture are VASP's. So are r²SCAN's own gap and band edges above.", "The level (+2/0) takes more than one electron at once, but there the charge +1 lies 0.08 eV higher, so near that a negative U isn't shown.", "At a charge of +2, its nearest Mg (at first 1.98 Å away) moves about 0.45 Å outwards, and its 3 nearest Cd (at first 2.20 Å away) move about 0.4 Å outwards. At a charge of 0, its nearest Mg (at first 1.98 Å away) moves about 0.3 Å outwards, and its 3 nearest Cd (at first 2.20 Å away) move about 0.3 Å inwards.", "These energies put the crystal 110 meV per atom above its competing phases of other formulas, so it is taken as level with them, which narrows the chemical potentials' range or fixes them.", "No figures are given for its capture of a hole at a charge of 0, since the runs don't settle how much energy the atoms then give to phonons.", "No run was made at a negative charge, since the search stops where PBEsol shows no level of the defect's own for more electrons, so such a state isn't ruled out.", "O₂ is taken as no richer than at 1000 K and 1 bar, and all else is at 0 K. With the Fermi level less than 1.12 eV above the valence-band top its energy is below zero, so it would form until it had pushed the Fermi level back. No growth is in equilibrium with so unstable a crystal. Its own atoms' chemical potentials are on average 0.11 eV higher than those that are used, and one element's may be many times that, which would shift the formation energies, but not the levels.", "The remaining notes are on the crystal's structure and ground state.", "Another structure of this formula, one built by analogy with a form of CaCd₃O₄, in space group Cmmm, lies 49 meV per atom below the crystal."]}, "run_times": {"this_property": ["Our DFT code, r²SCAN single point, 5 runs: from 4 s (8 atoms, 5×5×5 k-mesh) to 84 s (64 atoms, 1 k-point) on 4 vCPUs, summing to 3.1 min.", "Our DFT code, HSE06 single point (8 atoms, 128 k-points): 15 s on 16 vCPUs (AMD EPYC).", "Our DFT code, HSE06 single point with band energies (8 atoms, 128 k-points, bands at 1 k-point): 24 s on 16 vCPUs (AMD EPYC).", "Our DFT code, r²SCAN single point with band energies (8 atoms, 256 k-points, bands at 4 k-points): 8 s on 4 vCPUs (AMD EPYC).", "Our DFT code, r²SCAN DFPT Γ-point phonons, permittivity and Born charges with their ground state (8 atoms, 256 k-points, further k-points of its own for the field's response): 47 s on 16 vCPUs (AMD EPYC).", "pydefect, finite-size charge corrections, 8 runs: 2 s each on 4 vCPUs (AMD EPYC), summing to 16 s.", "Its runs, timed or not, include those on the perfect crystal, and any on an element, but not those behind its hull of competing phases."]}}